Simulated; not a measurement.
{"formula": "CaAl2O(BO3)2", "space_group": "R-3c", "property": "point defect", "of": {"defect": "Al on B's site"}, "method": {"name": "r²SCAN supercell at one k-point, searched from several starting structures in PBEsol, corrected for its size, and set against HSE06's band edges", "program": "VASP 6.6.1, with our DFT code for the band edges and the permittivity, and pydefect 0.10.1 for the correction"}, "notes": ["Charges from +2 to −2 were calculated, in a supercell of 96 atoms whose images lie 9.6 Å apart. There, at one mean-value k-point, away from Γ, VASP relaxed 19 defect structures with PBEsol, and then, with r²SCAN, the best at each charge that the defect held. A relaxation stops, often at its first step in the second functional, once it is predicted to gain under 4 meV more in the first or 8 meV in the second, and that gain is counted. One that runs out of steps may have up to 50 meV left. The size correction (after Kumagai and Oba) uses a static permittivity of 4.1 to 6.3 by axis.", "An electron that might trap itself beside it wasn't sought. This Al has its usual valence at a charge of 0, so at −2 the last electrons may be trapped on the host's atoms beside it. Only the nearest neighbours are listed, so longer bonds may be left out.", "The remaining notes are on the crystal's structure and ground state.", "The gap in r²SCAN is typically 20 to 30% too narrow, by our tests."], "caution": "Some of these results are doubtful; see the notes after them.", "values": {"stable_charges": null, "transition_levels": null, "formation_energy_with_fermi_level_at_valence_band_top_eV": null, "formation_energy_with_fermi_level_in_mid_gap_eV": null}, "structure": {"cell": {"a": 4.821, "c": 46.675}, "sites": [["Ca", "6b", 0, 0, 0], ["Al", "12c", 0, 0, 0.2141], ["B", "12c", 0, 0, 0.1343], ["O", "6a", 0, 0, 0.25], ["O", "36f", 0.0316, 0.4032, 0.0314]], "relaxed_in": "r²SCAN", "starting_structure": "a calculated one from the Materials Project"}, "ground_state": {"method": "r²SCAN", "program": "our DFT code", "energy_above_hull_meV_per_atom": 20, "magnetic_order": "none"}, "notes_on_the_results": {"notes": ["The band edges are HSE06's, by our DFT code, 6.6 eV apart. Aligned by the mean electrostatic potential, HSE06's valence-band top lies 0.81 eV below r²SCAN's, and its conduction-band bottom 0.31 eV above r²SCAN's, whose gap is 5.47 eV with the supercell's settings. Unless it is said below, a deep level stays put while those edges move, so its depth changes by that edge's shift.", "The defect's levels aren't settled, since at a charge of +2 and +1 a run didn't finish or didn't settle.", "The study goes on without counting those runs of the defect, so none of the numbers below is settled. As the Fermi level rises through the gap, the defect's charge goes from +1 to 0, then −1, then −2. (+1/0) lies 1.58 eV above the valence-band top and 5.00 eV below the conduction-band bottom: its hole traps itself on a pair of O that were 2.86 Å apart. That comes from the closed shell's own orbital, counted from the band edge, which avoids the self-interaction that spreads such a carrier. This level moves with that edge, so HSE06's shift is no part of its depth. This study doesn't try the perfect crystal, which may trap a hole as deeply by itself. (0/−1) lies 5.67 eV above the valence-band top and 0.92 eV below the conduction-band bottom. (−1/−2) lies 6.40 eV above the valence-band top and 0.19 eV below the conduction-band bottom.", "At a charge of 0, it has 4 O at 1.70 to 1.96 Å, where B had 3 O at 1.37 Å, and lies 1.0 Å off the site, and 5 O atoms have moved 0.6 to 0.8 Å off their sites. At a charge of −1, with one unpaired electron and 45% of the atoms' spin on one Al, it has 3 O at 1.74 Å, where B had 3 O at 1.37 Å, and lies 0.8 Å off the site. At a charge of −2, it has 3 O at 1.80 Å, where B had 3 O at 1.37 Å, and lies 1.0 Å off the site. At a charge of +1 the defect has the trapped hole. It is shared by two O, which close from 2.86 to 2.41 Å and hold 65% and 29% of its orbital.", "Formation energy, not settled: 1.85 eV with the Fermi level in mid-gap (0.27 eV at the valence-band top and 0.74 eV at the conduction-band bottom), under the conditions of growth that favour the defect most, with chemical potentials, counted from the elements at 0 K, of −1.67 eV for Al and −0.15 eV for B, in equilibrium with solid Al₂O₃ from the Materials Project, solid CaB₂O₄ from the Materials Project and solid Ca₂B₂O₅ from the Materials Project. Under the conditions that favour it least, it costs 0.08 eV more. These energies put the crystal 20 meV per atom above its competing phases of other formulas, which is within the functional's error, so it is taken as level with them, which narrows the chemical potentials' range or fixes them.", "At a charge of +1 the defect can capture an electron from the conduction-band bottom, which frees 5.00 eV. Its luminescence isn't settled, since its levels aren't, so these numbers are only for information. The atoms then move, by 4.8 amu^½ Å in mass-weighted distance, and give 1.68 eV to phonons, so the emission peaks at 3.32 eV. Of that relaxation, 0.35 eV is the correction for the cell's size, mostly for the ions' polarisation beyond it. The motion and its forces are only those within the cell. By the forces that set off that motion, the phonons' mean energy is 66 meV, and so the Huang–Rhys factor is 25. That makes the band 0.79 eV wide at half its height in the cold, and 0.85 eV at 300 K. The two states' parabolas cross 1.6 eV up, which is the classical barrier to capture without light. Any error in HSE06's gap passes into these energies.", "At a charge of +2 and +1 at least one starting structure didn't settle, or rearranged the whole cell, and is left out. That near the conduction-band bottom, and at so high a charge, (−1/−2) may not lie in the gap at all, given the error of the correction for the cell's size."], "on_the_method": {"known_error": "This sort of defect wasn't checked systematically, but donors' levels deeper than 0.1 eV were 0.4 eV from measured ones on average, and anion vacancies' 0.6 eV; formation energies were 0.5 eV off for Schottky and Frenkel pairs, nearly all in halides, and a like calculation of neutral oxygen vacancies was 0.8 eV off."}}, "run_times": {"this_property": ["Our DFT code, r²SCAN single point (24 atoms, 49 k-points): 8 s on 4 vCPUs (Intel Xeon 6975P-C).", "Our DFT code, HSE06 single point (24 atoms, 16 k-points): 17 s on 16 vCPUs (AMD EPYC).", "Our DFT code, r²SCAN single point with band energies (24 atoms, 100 k-points, bands at 4 k-points): 10 s on 4 vCPUs (AMD EPYC).", "Our DFT code, r²SCAN DFPT Γ-point phonons, permittivity and Born charges with their ground state (24 atoms, 49 k-points, further k-points of its own for the field's response): 34 s on 16 vCPUs (AMD EPYC).", "pydefect, finite-size charge corrections, 20 runs: 2 to 5 s each on 4 vCPUs, summing to 61 s.", "Its runs, timed or not, include those on the perfect crystal, and any on an element, but not those behind its hull of competing phases."]}}